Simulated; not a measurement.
{"formula": "MoN", "space_group": "P6_3mc", "property": "relaxed structure and ground state", "method": {"name": "r²SCAN+D4", "program": "dft", "in_general": "The crystal is relaxed with density functional theory in a plane-wave PAW code, using r²SCAN+D4, with spin. That is r²SCAN, a meta-GGA functional, with the D4 correction for dispersion forces. DFT starts from a learned potential's guess (PET-MAD or PET-OMat) where that lies near the starting structure, and from the starting structure too where the guess goes far. A few collinear magnetic orders are tried wherever a moment survives, and the relaxation keeps the starting symmetry unless such an order lowers it. All this is at 0 K, for perfectly ordered crystals, without zero-point energy, spin–orbit coupling or a Hubbard U. D4 adds an attraction between pairs of atoms, whose strength goes by their elements, their numbers of neighbours and their estimated charges, and a term for triples. For many elements the pairs' strength can change abruptly with the number of neighbours, which put steps of up to 40 meV per atom in the energies of their measured crystals as we scaled the cells. Such steps turned up with Be, Na, Mg, K, Ca, Cr, Mn, Fe, Co, Ni, Rb, Sr, Tc, Ru, Pd, In, Sn, Cs, Ba, Eu, Re, Os, Tl and Pb, though seldom with some of them. Smaller ones, of up to about 7 meV per atom, also turned up with some of the other elements, most often Mo and W."}, "structure": {"cell": {"a": 5.72, "c": 5.625}, "sites": [["Mo", "2a", 0, 0, 0], ["Mo", "6c", 0.4862, 0.5138, 0.0063], ["N", "2b", "1/3", "2/3", 0.7312], ["N", "6c", 0.1665, 0.8335, 0.2626]], "relaxed_in": "r²SCAN+D4", "starting_structure": "a measured one from the Crystallography Open Database", "before_relaxation": {"space_group": "P6_3mc", "cell": {"a": 5.737, "c": 5.619}, "sites": [["Mo", "2a", 0, 0, 0], ["Mo", "6c", 0.4885, 0.5115, 0], ["N", "2b", "1/3", "2/3", 0.73], ["N", "6c", 0.1676, 0.8324, 0.2575]]}}, "values": {"volume_Å3_per_atom": 9.96, "density_g_per_cm3": 9.17, "formation_energy_eV_per_atom": -0.593, "band_gap_eV": 0.0, "magnetic_order": "none"}, "measured": ["Measured at an unlisted temperature: a = 5.737 Å and c = 5.619 Å (Bull et al., Journal of Solid State Chemistry 177, 1488, 2004; COD 1532798). The relaxed volume is 0.5% smaller. In the measured cell, the relaxed fractional coordinates put every atom within 0.03 Å of its measured place."], "notes_on_the_results": {"notes": ["Relaxed MoN: space group P6_3mc, 16 atoms in the primitive cell, 9.96 Å³ per atom, 9.17 g/cm³", "Neighbours: Mo1 has 6 N (3 at 2.12 and 3 at 2.21 Å) and 8 Mo (2 at 2.81 and 6 at 2.86 Å) [MoN₆ octahedron, angles 80 to 97°]. Mo2 has 6 N at 2.15 to 2.20 Å and 8 Mo at 2.62 to 3.10 Å [MoN₆ octahedron, angles 81 to 105°]. N1 has 6 Mo (3 at 2.16 and 3 at 2.19 Å). N2 has 6 Mo at 2.12 to 2.21 Å.", "Formation energy: −0.593 eV per atom, from bcc Mo (space group Im-3m) and N₂ molecules.", "Magnetism: no moments. No lower state came from starting with parallel spins.", "Band gap (r²SCAN+D4): none, so it is a metal. The density of states at the Fermi level, averaged over about 0.1 eV, is 0.33 per eV per atom."]}, "run_times": {"this_calculation": ["r²SCAN+D4 single point, 4 runs (16 atoms): from 7 s (252 k-points, light settings) to 63 s (252 k-points, spin-polarised, light settings) on 4 vCPUs, summing to 93 s.", "r²SCAN+D4 relaxation, 2 runs (16 atoms): 13 s (7×7×7 k-mesh, 9 steps) and 22 s (9×9×9 k-mesh, 6 steps) on 16 vCPUs.", "r²SCAN+D4 single point with band energies (16 atoms, 7×7×7 k-mesh, bands at 133 k-points): 15 s on 16 vCPUs (AMD EPYC).", "Together these used 20 vCPU-minutes."]}}